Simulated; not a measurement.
{"formula": "NbO2", "space_group": "P-1", "property": "magnetic ground state among collinear orders", "method": {"name": "r²SCAN", "program": "dft", "known_error": "On oxides and halides that come out as metals without a U in our tests, it told rightly whether a magnet has a net moment or is an antiferromagnet in 25 of 44, and gave moments to 32 of 38 that have no magnetic order. Its competing phases and elements may have used one too. Put on one zero, their energies agreed within 0.13 meV per atom in nine of ten, but about one magnetic run in fifty ended in another state."}, "structure": {"cell": {"a": 5.118, "b": 5.162, "c": 5.438, "alpha": 101.13, "beta": 105.8, "gamma": 116.79}, "sites": [["Nb", "1a", 0, 0, 0], ["Nb", "2i", 0.1539, 0.7878, 0.5154], ["O", "2i", 0.0662, 0.3911, 0.2447], ["O", "2i", 0.1941, 0.2002, 0.7603], ["O", "2i", 0.3979, 0.0674, 0.2808]], "relaxed_in": "r²SCAN", "starting_structure": "a calculated one from the Alexandria database"}, "values": {"magnetic_order": "none", "kind_of_order_is_decided_in_this_method": true, "net_moment_μB_per_formula_unit": 0.0}, "ground_state": {"method": "r²SCAN", "program": "dft", "energy_above_hull_meV_per_atom": 89}, "notes_on_the_results": {"notes": ["The crystal lies 89 meV per atom above another structure of this formula, one from the Materials Project in space group I4_1/a.", "No lower state came from starting with parallel or opposed spins."]}}